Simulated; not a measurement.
{"formula": "SrAu2GeS4", "space_group": "I222", "property": "infrared spectrum", "method": {"name": "r²SCAN+rVV10, from the harmonic vibrations at Γ and the Born charges, with the response to a field in r²SCAN", "program": "dft", "known_error": "In our tests of r²SCAN on 200 measured infrared and Raman lines of 41 crystals, half of the frequencies were within 1.6% and nine in ten within 7%, soft ones worst, but no intensity was compared with a measurement."}, "notes": ["By symmetry, the optical modes are 4A, seen in Raman spectra alone; and 6B1 + 5B2 + 6B3, seen in both Raman and infrared spectra.", "Only a few kinds of bond are examined in naming a mode's motion, so it may also stretch others.", "The lines are at their harmonic, transverse frequencies. Stability away from Γ wasn't calculated. Intensities are areas, averaged over directions and for a mole of the formula as it's written. A relative one has the largest as 100, and is null where symmetry forbids the line. Brackets give the direction of the field that is absorbed. Only the main shares of the kinetic energy are given.", "The values leave out spin–orbit coupling."], "caution": "Some of these results are doubtful; see the notes after them.", "values": {"infrared_active_lines": 17, "strongest_line_cm-1": 366, "its_intensity_km_per_mol": 304, "total_intensity_km_per_mol": 1528, "highest_polar_longitudinal_frequency_cm-1": 388, "lines": [{"frequency_cm-1": 32, "symmetry": "B1 (∥ c)", "relative_intensity": 15, "raman_active": true, "kinetic_energy": "Sr 73%, Au 17%"}, {"frequency_cm-1": 42, "symmetry": "B3 (∥ a)", "relative_intensity": 10, "raman_active": true, "kinetic_energy": "Sr 60%, Au 25%"}, {"frequency_cm-1": 56, "symmetry": "B3 (∥ a)", "relative_intensity": 0, "raman_active": true, "kinetic_energy": "Au 81%, Sr 17%"}, {"frequency_cm-1": 77, "symmetry": "B1 (∥ c)", "relative_intensity": 4, "raman_active": true, "kinetic_energy": "Au 76%"}, {"frequency_cm-1": 78, "symmetry": "B2 (∥ b)", "relative_intensity": 4, "raman_active": true, "kinetic_energy": "Au 40%, Sr 33%, S 15%"}, {"frequency_cm-1": 83, "symmetry": "B1 (∥ c)", "relative_intensity": 6, "raman_active": true, "kinetic_energy": "Ge 37%, Au 32%, S 26%"}, {"frequency_cm-1": 86, "symmetry": "A", "relative_intensity": null, "raman_active": true, "kinetic_energy": "Au 100%"}, {"frequency_cm-1": 144, "symmetry": "B2 (∥ b)", "relative_intensity": 14, "raman_active": true, "kinetic_energy": "Sr 43%, Ge 35%, S 20%"}, {"frequency_cm-1": 147, "symmetry": "B3 (∥ a)", "relative_intensity": 3, "raman_active": true, "kinetic_energy": "S 44%, Ge 39%"}, {"frequency_cm-1": 171, "symmetry": "B3 (∥ a)", "relative_intensity": 24, "raman_active": true, "kinetic_energy": "S 68%, Ge 21%"}, {"frequency_cm-1": 172, "symmetry": "B1 (∥ c)", "relative_intensity": 14, "raman_active": true, "kinetic_energy": "S 88%"}, {"frequency_cm-1": 201, "symmetry": "A", "relative_intensity": null, "raman_active": true, "kinetic_energy": "S 100%"}, {"frequency_cm-1": 217, "symmetry": "B2 (∥ b)", "relative_intensity": 87, "raman_active": true, "kinetic_energy": "S 79%"}, {"frequency_cm-1": 315, "symmetry": "A", "relative_intensity": null, "raman_active": true, "kinetic_energy": "S 100%", "motion": "stretches Au–S"}, {"frequency_cm-1": 315, "symmetry": "B2 (∥ b)", "relative_intensity": 10, "raman_active": true, "kinetic_energy": "S 97%", "motion": "stretches Au–S"}, {"frequency_cm-1": 322, "symmetry": "B3 (∥ a)", "relative_intensity": 71, "raman_active": true, "kinetic_energy": "S 80%, Au 17%", "motion": "stretches Au–S"}, {"frequency_cm-1": 331, "symmetry": "B1 (∥ c)", "relative_intensity": 47, "raman_active": true, "kinetic_energy": "S 77%, Au 15%", "motion": "stretches Au–S"}, {"frequency_cm-1": 337, "symmetry": "A", "relative_intensity": null, "raman_active": true, "kinetic_energy": "S 100%", "motion": "stretches Ge–S"}, {"frequency_cm-1": 366, "symmetry": "B3 (∥ a)", "relative_intensity": 100, "raman_active": true, "kinetic_energy": "S 75%, Ge 25%", "motion": "stretches Ge–S"}, {"frequency_cm-1": 371, "symmetry": "B1 (∥ c)", "relative_intensity": 39, "raman_active": true, "kinetic_energy": "S 69%, Ge 30%", "motion": "stretches Ge–S"}, {"frequency_cm-1": 376, "symmetry": "B2 (∥ b)", "relative_intensity": 54, "raman_active": true, "kinetic_energy": "S 69%, Ge 31%", "motion": "stretches Ge–S"}]}, "structure": {"cell": {"a": 6.351, "b": 7.498, "c": 7.934}, "sites": [["Sr", "2a", 0, 0, 0], ["Au", "4h", 0.5, 0.3054, 0], ["Ge", "2d", 0, 0.5, 0], ["S", "8k", 0.1982, 0.3243, 0.1648]], "relaxed_in": "r²SCAN+rVV10", "starting_structure": "a calculated one from the Alexandria database"}, "ground_state": {"method": "r²SCAN+rVV10", "program": "dft", "energy_above_hull_meV_per_atom": 25, "magnetic_order": "none"}, "notes_on_the_results": {"notes": ["The second strongest line, at 217 cm⁻¹, is 87% as strong as the strongest, so a small error could make them change places.", "The Born charges, as means over directions and each element's atoms, are 2.74 for Sr, 0.39 for Au, 2.71 for Ge and −1.56 for S. A line's dipole needn't follow from the mean Born charges, since their principal values run from 2.25 to 3.31 for Sr, from −0.02 to 0.73 for Au, from 1.80 to 3.51 for Ge and from −2.04 to −1.15 for S.", "The remaining notes are on the crystal's structure and ground state.", "At its size, the gap in r²SCAN+rVV10 is typically 20 to 40% too narrow, by our tests, and can be under half the real one."]}, "run_times": {"this_property": ["r²SCAN+rVV10 finite-difference Γ-point phonons with their ground state (8 atoms, 5×5×5 k-mesh): 59 s on 16 vCPUs (AMD EPYC).", "r²SCAN DFPT permittivity and Born charges with their ground state (8 atoms, 5×5×5 k-mesh, further k-points of its own for the field's response): 23 s on 16 vCPUs (AMD EPYC).", "Together these used 22 vCPU-minutes."]}}